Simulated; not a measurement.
{"formula": "C16H12N2O4PbS", "space_group": "P-1", "property": "Bader charges", "method": {"name": "r²SCAN+rVV10, with Bader's analysis of the density", "program": "our DFT code", "known_error": "In our tests on over 100 crystals, our DFT code's and VASP's mean charges of an element differed by 0.01 e in the median, and by about 0.3 e at most, in perchlorates, where our DFT code's match a calculation with all the electrons."}, "notes": ["Sites are numbered by element in the order of the structure's list, and are given only where an element's atoms differ by 0.05 e or more.", "A Bader charge is not an oxidation state: in a salt it's usually smaller, and in an alloy it also counts how the atoms share the space.", "Our own script averages the atoms' charges, and gives any maximum of the density on a bond between two like atoms of a non-metal or metalloid to those atoms.", "The values leave out spin–orbit coupling.", "The remaining notes are on the crystal's structure and ground state.", "The gap in r²SCAN+rVV10 is typically 20 to 30% too narrow, by our tests."], "values": {"mean_charges_e": {"N": -1.33, "H": 0.09, "Pb": 1.42, "C": 0.32, "O": -1.27, "S": 0.02}, "charges_of_unlike_sites_e": {"H1": 0.09, "H2": 0.1, "H3": 0.07, "H4": 0.1, "H5": 0.13, "H6": 0.08, "H7": 0.07, "H8": 0.12, "H9": 0.1, "H10": 0.07, "H11": 0.08, "H12": 0.09, "C1": -0.02, "C2": 0.54, "C3": -0.01, "C4": -0.05, "C5": 0.52, "C6": 0.57, "C7": -0.02, "C8": 1.75, "C9": -0.04, "C10": -0.14, "C11": -0.03, "C12": 0.56, "C13": -0.03, "C14": 1.71, "C15": -0.02, "C16": -0.11}, "mean_basin_volumes_Å3": {"N": 13.7, "H": 6.0, "Pb": 22.5, "C": 9.1, "O": 16.3, "S": 24.6}}, "structure": {"cell": {"a": 8.126, "b": 8.729, "c": 10.749, "alpha": 76.35, "beta": 80.64, "gamma": 78.05}, "sites": [["N", "2i", 0.0672, 0.2391, 0.3542], ["N", "2i", 0.1883, 0.5129, 0.5976], ["H", "2i", 0.0546, 0.0491, 0.7888], ["H", "2i", 0.1821, 0.7308, 0.1672], ["H", "2i", 0.1463, 0.9432, 0.9739], ["H", "2i", 0.234, 0.1204, 0.2299], ["H", "2i", 0.2652, 0.9247, 0.6342], ["H", "2i", 0.3, 0.9549, 0.0696], ["H", "2i", 0.3793, 0.921, 0.4015], ["H", "2i", 0.3547, 0.3079, 0.6575], ["H", "2i", 0.3903, 0.4968, 0.2476], ["H", "2i", 0.4127, 0.3006, 0.1449], ["H", "2i", 0.4975, 0.2909, 0.4332], ["H", "2i", 0.4999, 0.7192, 0.0127], ["Pb", "2i", 0.0608, 0.5364, 0.8324], ["C", "2i", 0.0036, 0.1416, 0.7113], ["C", "2i", 0.0084, 0.2475, 0.4776], ["C", "2i", 0.0757, 0.1336, 0.5825], ["C", "2i", 0.1275, 0.74, 0.2648], ["C", "2i", 0.1289, 0.6256, 0.4975], ["C", "2i", 0.1952, 0.1246, 0.3307], ["C", "2i", 0.1966, 0.6218, 0.368], ["C", "2i", 0.1911, 0.1805, 0.9622], ["C", "2i", 0.2126, 0.0134, 0.5548], ["C", "2i", 0.2529, 0.0014, 0.9759], ["C", "2i", 0.2744, 0.0108, 0.4281], ["C", "2i", 0.3141, 0.3961, 0.5735], ["C", "2i", 0.3331, 0.499, 0.3458], ["C", "2i", 0.3329, 0.6554, 0.9036], ["C", "2i", 0.3918, 0.3856, 0.4486], ["C", "2i", 0.4719, 0.7431, 0.9134], ["O", "2i", 0.0748, 0.2216, 0.0465], ["O", "2i", 0.2589, 0.2734, 0.8684], ["O", "2i", 0.2678, 0.5725, 0.0029], ["O", "2i", 0.2897, 0.6718, 0.7912], ["S", "2i", 0.4224, 0.9569, 0.8517]], "relaxed_in": "r²SCAN+rVV10", "starting_structure": "a measured one from the Crystallography Open Database"}, "ground_state": {"method": "r²SCAN+rVV10", "program": "our DFT code", "energy_above_hull_meV_per_atom": 201, "magnetic_order": "none"}, "run_times": {"this_property": ["Our DFT code, r²SCAN+rVV10 single point with Bader charges (72 atoms, 60 k-points): 58 s on 16 vCPUs (AMD EPYC)."]}}